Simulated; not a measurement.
{"formula": "RhSb", "space_group": "Pnma", "property": "band gap", "method": {"name": "HSE06, without phonons or spin–orbit coupling, but for the values that name the coupling", "program": "dft", "known_error": "In our tests HSE06 closed several narrow gaps, of up to 0.3 eV, and an optical one of 0.75 eV. A zero can also be false where the real crystal has a lower symmetry."}, "values": {"band_gap_eV": 0.0, "band_gap_with_spin_orbit_eV": 0.0}, "structure": {"cell": {"a": 6.005, "b": 3.876, "c": 6.403}, "sites": [["Rh", "4c", 0.0051, 0.25, 0.1961], ["Sb", "4c", 0.1978, 0.25, 0.5901]], "relaxed_in": "r²SCAN", "starting_structure": "a measured one from the Crystallography Open Database"}, "ground_state": {"method": "r²SCAN", "program": "dft", "energy_above_hull_meV_per_atom": 0, "band_gap_eV": 0.0, "band_gap_with_spin_orbit_eV": 0.0, "magnetic_order": "none"}, "notes_on_the_results": {"notes": ["When HSE06 is made self-consistent with spin–orbit coupling, there is still no gap."]}, "run_times": {"this_property": ["HSE06 single point with band energies (8 atoms, 108 k-points, bands at 7 k-points): 2.3 min on 16 vCPUs (AMD EPYC).", "r²SCAN+SOC single point with band energies (8 atoms, 200 k-points, with a search for the band edges): 5.6 min on 16 vCPUs (AMD EPYC).", "HSE06+SOC single point with band energies (8 atoms, 108 k-points, bands at 4 k-points): 6.8 min on 32 vCPUs (AMD EPYC).", "Together these used 5.7 vCPU-hours."]}}